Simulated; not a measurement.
{"formula": "Li2AgIn8", "space_group": "P4/mmm", "property": "orbital make-up of the electronic states", "method": {"name": "r²SCAN, with Löwdin's projections of the states", "program": "our DFT code", "known_error": "In our tests on 61 crystals, our DFT code and VASP agreed within 0.05 eV on a centre and 1 point on a share nine times in ten, but another choice of orbitals often changes a share by 10 to 60% of itself, and typically moves a centre by 0.1 eV, or by 0.3 for an early metal's d and 0.7 for a metal's p."}, "notes": ["Our DFT code projects the states on free atoms' orbitals, made orthogonal by Löwdin's method, and our own script averages over energy, so counts and shares are approximate.", "A shell's centre is the mean energy of the middle 80% of its filled states, over all its element's atoms, and its marks are the means around their 10% and 90% points. Its count includes its share of the bonds, so a formally empty shell has one too.", "Energies are from the Fermi level, and states are counted down to −12 eV, or −17 for In 5s and In 5p. A shell may have gaps between its marks, so its centre is a mean and needn't be a level. Weight in a distant band can pull a mark far out, and the centre too.", "Densities of states are of both spins, and are converged to about 5%, except beside narrow peaks and in dips. Those at the Fermi level are averaged over about 0.1 eV, so beside a steep edge they take in its tail.", "The rest of the states lies in shells that aren't named, such as most elements' outer s, or in no orbital, as between the atoms. Most metals' empty p shells aren't projected on, so their neighbours' counts and shares take in part of that weight.", "These states are calculated without spin–orbit coupling, which would split In 5p."], "values": {"filled_shells": {"Ag 4d": {"electrons_per_atom": 9.7, "centre_eV": -5.71, "lower_mark_eV": -6.4, "upper_mark_eV": -4.8}, "In 5s": {"electrons_per_atom": 1.2, "centre_eV": -5.19, "lower_mark_eV": -8.5, "upper_mark_eV": -1.2}, "In 5p": {"electrons_per_atom": 2.0, "centre_eV": -3.28, "lower_mark_eV": -7.4, "upper_mark_eV": -0.6}}, "states_at_the_fermi_level_per_eV_per_atom": 0.39, "mean_states_per_eV_per_atom_in_ranges_from_the_fermi_level": {"−1.5 to 0 eV": 0.35, "−0.3 to 0 eV": 0.33, "0 to 0.3 eV": 0.37, "0 to 1.5 eV": 0.36}, "shares_at_the_fermi_level_percent": {"In 5p": 68, "In 5s": 25, "Ag 4d": 2, "the rest": 5}, "states_at_the_fermi_level_per_eV_per_atom_of_its_element": {"Ag 4d": 0.071, "In 5s": 0.13, "In 5p": 0.36}}, "structure": {"cell": {"a": 4.645, "c": 11.969}, "sites": [["Li", "2g", 0, 0, 0.3227], ["Ag", "1a", 0, 0, 0], ["In", "2e", 0, 0.5, 0.5], ["In", "2h", 0.5, 0.5, 0.3136], ["In", "4i", 0, 0.5, 0.1395]], "relaxed_in": "r²SCAN", "starting_structure": "a calculated one from the Alexandria database"}, "ground_state": {"method": "r²SCAN", "program": "our DFT code", "energy_above_hull_meV_per_atom": 20, "magnetic_order": "none"}, "notes_on_the_results": {"notes": ["Within 1.5 eV of the Fermi level the density of states, per eV and atom and averaged over about 0.1 eV, is highest (0.41) at −1.10 eV. Within 1.5 eV of the Fermi level it is lowest (0.32) at −0.50 eV."]}, "run_times": {"this_property": ["Our DFT code, r²SCAN single point with density of states (11 atoms, 192 k-points, 1,176-point k-mesh for the density of states): 71 s on 16 vCPUs (Intel Xeon)."]}}